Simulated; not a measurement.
{"series": "Ions by the loss of X from Ge(NEt2)X3, in the gas", "what_changes": "the ligand X", "about": "These values are gathered from the members' own records, and the series may have further members that aren't given here. A pair of members is compared in the methods that have both. The methods disagree on it if two put it in opposite orders, each by more than any stated margin, and it's otherwise too close to tell if one is within that margin. Signs are counted likewise. A percentage is null where the mean size is within the margin. Agreement between methods doesn't show that they're right.", "quantities": [{"quantity": "the threshold at 0 K of dissociative attachment, with the electron on what is lost, in eV", "methods_and_checks": ["A threshold is the least energy that an electron has to bring for the parts at rest, with no barrier or resonance calculated, and a negative one means that the step gives out energy. Single points in PySCF, in a triple-zeta basis with diffuse functions (quadruple zeta for CCSD(T)), on ωB97X-D3(BJ) structures, with a shared spin–orbit shift and, unless the value is vertical, zero-point energy. A member may never have been made. Each ion has the lowest form that any start reached. Other isomers weren't searched for, and may lie lower. Thresholds of attachment aren't checked against measurements."], "members": [{"member": "e⁻ + GeH3(NEt2) → GeH2(NEt2) + H⁻ (X = H)", "ωB97M-V": 2.56, "PBE0-D3(BJ)": 2.6, "r²SCAN-D4": 2.49, "B2GP-PLYP-D3(BJ)": 2.76, "CCSD(T)": 2.66}, {"member": "e⁻ + GeMe3(NEt2) → GeMe2(NEt2) + CH3⁻ (X = Me)", "ωB97M-V": 3.23, "PBE0-D3(BJ)": 3.23, "r²SCAN-D4": 3.08, "B2GP-PLYP-D3(BJ)": 3.27}, {"member": "e⁻ + GeCl3(NEt2) → GeCl2(NEt2) + Cl⁻ (X = Cl)", "ωB97M-V": 0.19, "PBE0-D3(BJ)": 0.16, "r²SCAN-D4": 0.04, "B2GP-PLYP-D3(BJ)": 0.23}], "agreement": {"margin": 0.05, "all methods": {"on_each_member's_sign": {"agree": 2, "disagree": 0, "too_close_to_tell": 1}, "on_each_pair's_order": {"agree": 3, "disagree": 0}}, "PBE0-D3(BJ) against ωB97M-V": {"on_each_member's_sign": {"agree": 3, "disagree": 0}, "on_each_pair's_order": {"agree": 3, "disagree": 0}, "mean_difference": 0.00333, "mean_absolute_difference_as_percent_of_the_mean_size": 1.2, "mean_absolute_difference_in_changes_between_members_as_percent_of_their_mean_size": 2.3}, "r²SCAN-D4 against ωB97M-V": {"on_each_member's_sign": {"agree": 2, "disagree": 0, "too_close_to_tell": 1}, "on_each_pair's_order": {"agree": 3, "disagree": 0}, "mean_difference": -0.123, "mean_absolute_difference_as_percent_of_the_mean_size": 6.2, "mean_absolute_difference_in_changes_between_members_as_percent_of_their_mean_size": 2.6}, "B2GP-PLYP-D3(BJ) against ωB97M-V": {"on_each_member's_sign": {"agree": 3, "disagree": 0}, "on_each_pair's_order": {"agree": 3, "disagree": 0}, "mean_difference": 0.0933, "mean_absolute_difference_as_percent_of_the_mean_size": 4.7, "mean_absolute_difference_in_changes_between_members_as_percent_of_their_mean_size": 5.3}}}, {"quantity": "the threshold at 0 K of dissociative ionisation, in eV", "methods_and_checks": ["A threshold is the least energy that an electron has to bring for the parts at rest, with no barrier or resonance calculated, and a negative one means that the step gives out energy. Single points in PySCF, in a triple-zeta basis with diffuse functions (quadruple zeta for CCSD(T)), on ωB97X-D3(BJ) structures, with a shared spin–orbit shift and, unless the value is vertical, zero-point energy. A member may never have been made. Each ion has the lowest form that any start reached. Other isomers weren't searched for, and may lie lower. The check that follows covers only the members that are marked as within it. On 16 measured thresholds of dissociative ionisation (of halomethanes, three hydrides and three carbonyls), ωB97M-V is off by a mean of 0.25 eV (2.1%), which passes the limit of 3% that was set beforehand, as do its trends."], "members": [{"member": "e⁻ + GeH3(NEt2) → GeH2(NEt2)⁺ + H + 2 e⁻ (X = H)", "ωB97M-V": 9.62, "PBE0-D3(BJ)": 9.51, "r²SCAN-D4": 9.56, "B2GP-PLYP-D3(BJ)": 9.48, "CCSD(T)": 9.61}, {"member": "e⁻ + GeMe3(NEt2) → GeMe2(NEt2)⁺ + CH3 + 2 e⁻ (X = Me)", "ωB97M-V": 8.86, "PBE0-D3(BJ)": 8.74, "r²SCAN-D4": 8.6, "B2GP-PLYP-D3(BJ)": 8.73}, {"member": "e⁻ + GeCl3(NEt2) → GeCl2(NEt2)⁺ + Cl + 2 e⁻ (X = Cl)", "note": "In ωB97M-V the form found of GeCl2(NEt2)⁺ lies 1.00 eV above GeCl2 and NEt2⁺ (rearranged), so it's at best metastable, and a loose complex of those would be lower.", "ωB97M-V": 11.0, "PBE0-D3(BJ)": 10.93, "r²SCAN-D4": 10.94, "B2GP-PLYP-D3(BJ)": 10.88}], "agreement": {"margin": 0.05, "all methods": {"on_each_member's_sign": {"agree": 3, "disagree": 0}, "on_each_pair's_order": {"agree": 3, "disagree": 0}}, "PBE0-D3(BJ) against ωB97M-V": {"on_each_member's_sign": {"agree": 3, "disagree": 0}, "on_each_pair's_order": {"agree": 3, "disagree": 0}, "mean_difference": -0.1, "mean_absolute_difference_as_percent_of_the_mean_size": 1.0, "mean_absolute_difference_in_changes_between_members_as_percent_of_their_mean_size": 2.3}, "r²SCAN-D4 against ωB97M-V": {"on_each_member's_sign": {"agree": 3, "disagree": 0}, "on_each_pair's_order": {"agree": 3, "disagree": 0}, "mean_difference": -0.127, "mean_absolute_difference_as_percent_of_the_mean_size": 1.3, "mean_absolute_difference_in_changes_between_members_as_percent_of_their_mean_size": 9.3}, "B2GP-PLYP-D3(BJ) against ωB97M-V": {"on_each_member's_sign": {"agree": 3, "disagree": 0}, "on_each_pair's_order": {"agree": 3, "disagree": 0}, "mean_difference": -0.13, "mean_absolute_difference_as_percent_of_the_mean_size": 1.3, "mean_absolute_difference_in_changes_between_members_as_percent_of_their_mean_size": 0.9}}}, {"quantity": "the threshold at 0 K of dissociative attachment, with the electron on what remains, in eV", "methods_and_checks": ["A threshold is the least energy that an electron has to bring for the parts at rest, with no barrier or resonance calculated, and a negative one means that the step gives out energy. Single points in PySCF, in a triple-zeta basis with diffuse functions (quadruple zeta for CCSD(T)), on ωB97X-D3(BJ) structures, with a shared spin–orbit shift and, unless the value is vertical, zero-point energy. A member may never have been made. Each ion has the lowest form that any start reached. Other isomers weren't searched for, and may lie lower. Thresholds of attachment aren't checked against measurements."], "members": [{"member": "e⁻ + GeH3(NEt2) → GeH2(NEt2)⁻ + H (X = H)", "ωB97M-V": 1.77, "PBE0-D3(BJ)": 1.76, "r²SCAN-D4": 1.74, "B2GP-PLYP-D3(BJ)": 1.83, "CCSD(T)": 1.83}, {"member": "e⁻ + GeMe3(NEt2) → GeMe2(NEt2)⁻ + CH3 (X = Me)", "ωB97M-V": 1.94, "PBE0-D3(BJ)": 1.96, "r²SCAN-D4": 1.74, "B2GP-PLYP-D3(BJ)": 1.96}, {"member": "e⁻ + GeCl3(NEt2) → GeCl2(NEt2)⁻ + Cl (X = Cl)", "ωB97M-V": 0.7, "PBE0-D3(BJ)": 0.8, "r²SCAN-D4": 0.78, "B2GP-PLYP-D3(BJ)": 0.78}], "agreement": {"margin": 0.05, "all methods": {"on_each_member's_sign": {"agree": 3, "disagree": 0}, "on_each_pair's_order": {"agree": 2, "disagree": 0, "too_close_to_tell": 1}}, "PBE0-D3(BJ) against ωB97M-V": {"on_each_member's_sign": {"agree": 3, "disagree": 0}, "on_each_pair's_order": {"agree": 3, "disagree": 0}, "mean_difference": 0.0367, "mean_absolute_difference_as_percent_of_the_mean_size": 2.9, "mean_absolute_difference_in_changes_between_members_as_percent_of_their_mean_size": 8.9}, "r²SCAN-D4 against ωB97M-V": {"on_each_member's_sign": {"agree": 3, "disagree": 0}, "on_each_pair's_order": {"agree": 2, "disagree": 0, "too_close_to_tell": 1}, "mean_difference": -0.05, "mean_absolute_difference_as_percent_of_the_mean_size": 7.0, "mean_absolute_difference_in_changes_between_members_as_percent_of_their_mean_size": 22.6}, "B2GP-PLYP-D3(BJ) against ωB97M-V": {"on_each_member's_sign": {"agree": 3, "disagree": 0}, "on_each_pair's_order": {"agree": 3, "disagree": 0}, "mean_difference": 0.0533, "mean_absolute_difference_as_percent_of_the_mean_size": 3.6, "mean_absolute_difference_in_changes_between_members_as_percent_of_their_mean_size": 4.8}}}]}